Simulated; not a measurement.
{"formula": "Bi2MgVO6", "space_group": "P2_1/c", "property": "orbital make-up of the electronic states", "method": {"name": "r²SCAN+U (U = 1 eV on V), with Löwdin's projections of the states", "program": "our DFT code", "known_error": "In our tests on eleven compounds of Cr to Ni, VASP's U, which acts on other orbitals than our DFT code's, gave the d states 1 to 9 points more of the valence edge, in one made the lowest empty state another band's, and moved the d states' centre up by up to 0.4 eV and the anion's p down by up to 0.6 in the five where those were compared, while another choice of orbitals often changes a share by 10 to 60% of itself."}, "notes": ["Our DFT code projects the states on free atoms' orbitals, made orthogonal by Löwdin's method, and our own script averages over energy, so counts and shares are approximate.", "A shell's centre is the mean energy of the middle 80% of its filled states, over all its element's atoms, and its marks are the means around their 10% and 90% points. Its count includes its share of the bonds, so a formally empty shell has one too.", "What a shell has below the lowest energy that is counted, as in the 2s bands of N, O and F, is left out, so its count can be short.", "Energies are from the valence-band top, and states are counted down to −12 eV, or −17 for Bi 6s. A shell may have gaps between its marks, so its centre is a mean and needn't be a level. Weight in a distant band can pull a mark far out, and the centre too.", "The U lowers the filled states of the shell that it acts on and raises the empty ones, so these figures depend on its size.", "The shares of the highest filled and the lowest empty state are means over any states that are degenerate with them. Those within 0.3 eV can differ, since a flatter band nearby can outweigh that state.", "The rest of the states lies in shells that aren't named, such as most elements' outer s, or in no orbital, as between the atoms. Most metals' empty p shells aren't projected on, so their neighbours' counts and shares take in part of that weight.", "These states are calculated without spin–orbit coupling, which would split Bi 6p.", "The remaining notes are on the crystal's structure and ground state.", "r²SCAN+U can choose the wrong magnetic order, or give one to a crystal that really has none.", "A U can give moments to a compound with one d electron that really has none, as it does the metal SrVO₃, and VO₂, whose ions really pair."], "caution": "The crystal's structure or ground state is in some doubt; see the notes after the results.", "values": {"filled_shells": {"Bi 6s": {"electrons_per_atom": 1.8, "centre_eV": -9.09, "lower_mark_eV": -10.8, "upper_mark_eV": -1.7}, "Bi 6p": {"electrons_per_atom": 1.3, "centre_eV": -4.67, "lower_mark_eV": -6.0, "upper_mark_eV": -2.3}, "V 3d": {"electrons_per_atom": 2.9, "centre_eV": -3.35, "lower_mark_eV": -5.8, "upper_mark_eV": -0.3}, "O 2p": {"electrons_per_atom": 5.1, "centre_eV": -3.51, "lower_mark_eV": -5.8, "upper_mark_eV": -1.7}}, "shares_within_0.3_eV_of_the_valence_band_top_percent": {"V 3d": 57, "O 2p": 32, "Bi 6p": 7, "Bi 6s": 3, "the rest": 1}, "shares_within_0.3_eV_of_the_conduction_band_bottom_percent": {"V 3d": 76, "O 2p": 16, "Bi 6p": 6, "the rest": 2}, "shares_of_the_highest_filled_state_percent": {"V 3d": 45, "O 2p": 42, "Bi 6p": 7, "Bi 6s": 4, "the rest": 2}, "shares_of_the_lowest_empty_state_percent": {"V 3d": 82, "O 2p": 10, "Bi 6p": 7, "the rest": 2}, "other_spins_edge_below_the_valence_band_top_eV": 0.76, "other_spins_edge_above_the_conduction_band_bottom_eV": 0.67, "top_and_bottom_have_opposite_spins": false}, "structure": {"cell": {"a": 5.38, "b": 5.692, "c": 9.525, "beta": 124}, "sites": [["Bi", "4e", 0.225, 0.061, 0.7284], ["Mg", "2a", 0, 0, 0], ["V", "2d", 0.5, 0, 0.5], ["O", "4e", 0.1677, 0.0341, 0.2545], ["O", "4e", 0.2087, 0.6832, 0.0245], ["O", "4e", 0.3611, 0.2309, 0.0457]], "relaxed_in": "r²SCAN+U (U = 1 eV on V)", "starting_structure": "a calculated one from the Alexandria database"}, "ground_state": {"method": "r²SCAN+U", "program": "our DFT code", "energy_above_hull_meV_per_atom": 54, "magnetic_order": "ferromagnetic"}, "notes_on_the_results": {"notes": ["The remaining notes are on the crystal's structure and ground state.", "The electrons with a U may settle in several states, and this is the lowest that a search found in this cell."]}, "run_times": {"this_property": ["Our DFT code, r²SCAN+U single point with density of states (20 atoms, 100 k-points, 770-point k-mesh for the density of states, spin-polarised): 82 s on 16 vCPUs (AMD EPYC)."]}}